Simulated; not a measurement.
{"formula": "RhCu6Zn", "space_group": "P-6m2", "property": "electric field gradients and quadrupole couplings", "method": {"name": "r²SCAN", "program": "dft", "known_error": "In our tests on 74 crystals, 83 quadrupole couplings of various elements lay typically 10% from the measured ones, and within 25% four times in five, though small ones can be far off."}, "notes": ["The gradients are for atoms at rest. Vzz is the tensor's principal value of largest size. A coupling is the size of eQVzz/h, for the isotope's tabulated quadrupole moment Q (Stone, IAEA, INDC(NDS)-0833, 2021). A site's number counts its element's sites in the structure's order."], "caution": "Some of these results are doubtful; see the notes after them.", "values": {"sites": {"Rh": {"Vzz_1e21_V_per_m2": 1.74, "asymmetry": 0.0}, "Cu1": {"Vzz_1e21_V_per_m2": -3.19, "asymmetry": 0.07, "Vzz_axis": "at right angles to c (towards a neighbouring Rh)", "isotope": "63Cu", "quadrupole_coupling_size_MHz": 17.0, "highest_NQR_line_MHz": 8.49}, "Cu2": {"Vzz_1e21_V_per_m2": 2.2, "asymmetry": 0.59, "Vzz_axis": "at right angles to c (towards a neighbouring Zn)", "isotope": "63Cu", "quadrupole_coupling_size_MHz": 11.7, "highest_NQR_line_MHz": 6.16}, "Zn": {"Vzz_1e21_V_per_m2": 0.63, "asymmetry": 0.0, "isotope": "67Zn", "quadrupole_coupling_size_MHz": 1.86, "highest_NQR_line_MHz": 0.558}}}, "structure": {"cell": {"a": 5.152, "c": 4.191}, "sites": [["Rh", "1a", 0, 0, 0], ["Cu", "3j", 0.502, 0.498, 0], ["Cu", "3k", 0.8319, 0.1681, 0.5], ["Zn", "1d", "1/3", "2/3", 0.5]], "relaxed_in": "r²SCAN", "starting_structure": "a calculated one from the Alexandria database"}, "ground_state": {"method": "r²SCAN", "program": "dft", "energy_above_hull_meV_per_atom": 87, "magnetic_order": "none"}, "notes_on_the_results": {"notes": ["By Löwdin's projections, Cu1's d orbitals hold 9.78 electrons, and dxy + dx²−y² − (dxz + dyz)/2 − dz² is +0.03, with z along the axis of Vzz; Cu2's d orbitals hold 9.79 electrons, and dxy + dx²−y² − (dxz + dyz)/2 − dz² is −0.01, with z along the axis of Vzz. These counts move charge from anions to cations, so they compare only between sites with like neighbours, and to about 0.03 electron. A positive imbalance makes Vzz more positive, but uneven p orbitals, which aren't counted, often outweigh it.", "At Rh and Zn, a coarser mesh of k-points may change the gradient by up to a quarter, or by 0.04 × 10²¹ V/m² where it is small."]}, "run_times": {"this_property": ["r²SCAN single point with electric field gradients (8 atoms, 5,120 k-points): 42 s on 16 vCPUs (Intel Xeon).", "r²SCAN single point with electric field gradients (8 atoms, 2,205 k-points): 54 s on 4 vCPUs (AMD EPYC).", "r²SCAN single point (8 atoms, 1,200 k-points): 55 s on 4 vCPUs (AMD EPYC).", "Together these used 18 vCPU-minutes."]}}